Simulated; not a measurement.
{"step": "the O vacancy + H₂ → 2 H on its cations", "site": "a vacancy of O", "place": "5.5 Å into the amorphous HfO₂ from interface 2, amorphous In₂O₃ over amorphous HfO₂", "stack": "amorphous HfO₂ on amorphous In₂O₃", "series": ["the reactions of one O vacancy (at O187, a vacancy of O) in a stack of amorphous HfO₂ on amorphous In₂O₃, by the reagent", "the step the O vacancy + H₂ → 2 H on its cations, at the O vacancy of amorphous HfO₂ in a stack of amorphous HfO₂ on amorphous In₂O₃, by its depth at interface 2, amorphous In₂O₃ over amorphous HfO₂"], "model": "The clean cell has 250 atoms and is 11.0 × 11.0 Å in the plane. It repeats 14 Å of amorphous In₂O₃ and 12 Å of amorphous HfO₂, with no vacuum. The periodic stack has 14 Å of amorphous In₂O₃ and 12 Å of amorphous HfO₂, with two abrupt interfaces and no hydrogen. Both glasses were melted and quenched together, with walls to keep their cations from mixing, on the learned potential NEP89, and then annealed on the learned potential PET-MAD, while a restraint kept the layers from polarising along the normal. This one was chosen from 8 that r²SCAN relaxed, by their energies, gaps, built-in fields and odd coordinations. r²SCAN aged it by keeping whichever of 420 local disturbances lowered it without ordering the glass further, and relaxed its atoms and its period at a fixed area. It is one model of many possible local structures.", "method": "Plane-wave PAW DFT in our DFT code, with waves that fade out about a cutoff of 510 eV and end at 561, the one k-point (¼, ¼, ¼) and 0.01 eV of Gaussian smearing. A model of springs sketched routes for this step, with its possible partners and the sides from which they meet. A learned potential followed those, and proposed 2 routes. The meta-GGA r²SCAN took a single point at each one's top, and relaxed the ends of each, with all atoms free in a fixed lattice. It ran a climbing-image nudged elastic band of five inner images on 1 of them. The values in the screened hybrid HSE06, the double range-separated hybrid HISS, r²SCAN+rVV10 and the GGA RPBE are single points on r²SCAN's structures. The periodic images of each stage's fitted dipole are removed by this study's own model of layered dielectrics. Every functional's start, top and end were solved with a search for lower electronic states. This is one step at one site of one model, and another mechanism can be lower. The energies have no vibrations, tunnelling or temperature.", "known_errors": "Against 10 measured activation energies of H₂'s reaction with dangling bonds and of the H's loss, with zero-point terms, HSE06 was 0.35 eV off on average (16% of their size). That missed our marks, but beat predicting no change between like cases. The others' mean misses were: HISS 0.36 eV (17%), r²SCAN 0.39 eV (18%). At the Si and Ge of a channel, its barriers counted from H₂ in the gas were on average 0.33 eV too low (21%), and its energies to free an H atom 0.48 eV too high (18%). Some of the measured barriers count from H₂ dissolved in the oxide, which could move that first error by 0.1 eV (6%) either way. Those are all in Si, SiGe, SiC or SiO₂, and no other material's, passivant's or step's energy was checked. In 162 cases drawn at random, a wider search from another seed found a top over 0.1 eV lower in r²SCAN for 11, by up to 1.05 eV (65% of its barrier). In 124 cases, VASP's r²SCAN barrier on the same structures differed by 0.01 eV on average (0.9%).", "notes": ["In r²SCAN an atom over 5 Å away moves by over 0.4 Å between the ends, so the energies may include a change in the stack itself.", "The hybrids' values are single points on r²SCAN's path.", "In HSE06, HISS, r²SCAN, r²SCAN+rVV10 and RPBE the start has two electrons in the stack's own bands, or on atoms further from the site. Its energy then may depend on this thin cell, so no barrier or reaction energy uses it.", "In HSE06, HISS, r²SCAN, r²SCAN+rVV10 and RPBE the top has an electron in the stack's own bands, or on atoms further from the site. Its energy then may depend on this thin cell, so no barrier or reaction energy uses it."], "conventions": "The reaction energy is the end's less the start's. Each is this route's own local minimum, with the reactants or the products side by side, and their lowest form can lie well under it. Atoms keep their numbers in the clean stack, but for added ones and the site's own H, which follow those, and z runs across the layers. Each near atom is given in one periodic image, so a bond may cross the cell's edge. An IAO charge is an atom's charge in our DFT code's intrinsic atomic orbitals.", "bonds_in_r²SCAN": {"broken": ["In2–O79", "In33–O80", "O129–Hf147", "Hf157–O181", "Hf162–O172", "H251–H252"], "formed": ["In2–O216", "In37–O80", "O105–Hf162", "Hf131–O171", "Hf138–O215", "Hf157–H251", "Hf157–H252", "Hf162–H251", "Hf162–H252"]}, "paths": {"r²SCAN": {"note": "These energies are of the electronic state that the band followed. With the atoms unmoved, the search for lower states lowered the top by 0.25 eV. Only the start, top and end were searched.", "distance_along_it_angstrom": [0.0, 0.74, 1.57, 2.83, 3.95, 4.62, 6.22], "uncorrected_energy_eV": [0.0], "lengths_angstrom": {"In2–O79": [2.36, 2.56, 2.78, 2.85, 2.88, 2.87, 2.89], "In2–O216": [3.12, 2.74, 2.47, 2.37, 2.33, 2.33, 2.35], "In33–O80": [2.35, 2.9, 3.12, 3.23, 3.26, 3.26, 3.09], "In37–O80": [2.98, 2.5, 2.4, 2.34, 2.32, 2.32, 2.34], "O105–Hf162": [3.19, 3.22, 3.32, 3.41, 3.47, 3.06, 2.22], "O129–Hf147": [2.52, 2.64, 2.79, 2.91, 2.97, 3.01, 2.98], "Hf131–O171": [3.0, 2.97, 2.84, 2.64, 2.48, 2.4, 2.32], "Hf132–H251": [2.54, 2.53, 2.58, 2.43, 2.33, 2.32, 2.51], "Hf135–H251": [2.53, 2.55, 2.66, 2.23, 2.03, 2.05, 2.28], "Hf138–O215": [2.91, 2.77, 2.68, 2.63, 2.49, 2.48, 2.58], "Hf157–O181": [2.12, 2.12, 2.11, 2.23, 3.02, 3.23, 3.2], "Hf157–H251": [3.23, 3.23, 3.16, 2.33, 2.01, 2.02, 2.2], "Hf157–H252": [2.61, 2.6, 2.62, 2.78, 2.0, 1.95, 1.91], "Hf162–O172": [2.16, 2.17, 2.17, 2.25, 2.24, 2.26, 3.28], "Hf162–H251": [2.86, 2.85, 2.77, 3.14, 3.34, 3.22, 2.19], "Hf162–H252": [2.78, 2.79, 2.71, 2.01, 2.05, 2.1, 1.98], "H251–H252": [0.76, 0.76, 0.75, 1.2, 1.88, 1.92, 2.04]}}}, "hydrogen's_vibrations_in_r²SCAN": {"moving_atoms_with_all_others_held": ["H251", "H252"], "harmonic_modes_per_cm": {"start": [379, 523, 597, 712, 871, 4071], "top": ["813i", 636, 735, 803, 880, 989], "end": [698, 934, 989, 1147, 1278, 1647]}, "zero_point_energy_to_add_eV": {"barrier": {"H": -0.193, "D": -0.136}, "reverse_barrier": {"H": -0.164, "D": -0.116}, "reaction_energy": {"H": -0.029, "D": -0.02}}}, "electrons_in_HSE06": {"gap of amorphous In₂O₃, eV": 2.04, "start": {"iao_charges": {"H251": 0.04, "H252": 0.0, "Hf162": 1.52, "Hf132": 1.57, "Hf157": 1.49, "Hf135": 1.51}}, "top": {"iao_charges": {"H251": -0.17, "H252": -0.09, "Hf162": 1.43, "Hf132": 1.56, "Hf157": 1.47, "Hf135": 1.49}, "hirshfeld_spins": {"H252": 0.24, "Hf162": 0.2, "H251": 0.15, "Hf135": 0.1}}, "end": {"iao_charges": {"H251": -0.29, "H252": -0.24, "Hf162": 1.43, "Hf132": 1.55, "Hf157": 1.34, "Hf135": 1.5}, "localised orbitals over the valence edge of amorphous In₂O₃": [{"eV": 0.31, "spin": "both", "filling": 1.0, "largest_shares": {"H252": 0.27, "H251": 0.13, "O232": 0.1, "O225": 0.04}}]}}, "ends_in_r²SCAN": {"start": [{"atom": "H251", "bonds_angstrom": {"H252": 0.759}}, {"atom": "H252", "bonds_angstrom": {"H251": 0.759}}, {"atom": "Hf162", "bonds_angstrom": {"O214": 1.96, "O232": 2.037, "O219": 2.038, "O172": 2.164, "O210": 2.183, "O193": 2.209}}, {"atom": "Hf132", "bonds_angstrom": {"O171": 1.999, "O218": 2.071, "O207": 2.104, "O95": 2.116, "O119": 2.176, "O238": 2.18}}, {"atom": "Hf157", "bonds_angstrom": {"O178": 1.998, "O105": 2.051, "O119": 2.106, "O181": 2.116, "O229": 2.117, "O230": 2.159}}, {"atom": "Hf135", "bonds_angstrom": {"O118": 1.948, "O199": 2.063, "O178": 2.105, "O198": 2.142, "O238": 2.167, "O221": 2.187}}], "end": [{"atom": "H251", "bonds_angstrom": {"Hf162": 2.192, "Hf157": 2.204, "Hf135": 2.279}, "bond_angles_degrees": [95.1, 100.1, 129.8]}, {"atom": "H252", "bonds_angstrom": {"Hf157": 1.913, "Hf162": 1.985}, "bond_angles_degrees": [112.7]}, {"atom": "Hf162", "bonds_angstrom": {"H252": 1.985, "O232": 2.004, "O214": 2.04, "O210": 2.184, "O193": 2.187, "H251": 2.192, "O105": 2.22, "O219": 2.598}}, {"atom": "Hf132", "bonds_angstrom": {"O171": 2.048, "O218": 2.053, "O119": 2.096, "O95": 2.14, "O238": 2.141, "O207": 2.181}}, {"atom": "Hf157", "bonds_angstrom": {"H252": 1.913, "O119": 2.013, "O178": 2.019, "O229": 2.055, "O105": 2.145, "H251": 2.204, "O230": 2.247}}, {"atom": "Hf135", "bonds_angstrom": {"O118": 1.996, "O199": 2.075, "O198": 2.125, "O178": 2.139, "O238": 2.142, "O221": 2.212, "H251": 2.279}}]}, "near_atoms_in_r²SCAN_angstrom": {"start": {"H252": [-0.29, -0.51, 0.61], "H251": [-0.94, -0.55, 0.21], "Hf162": [0.02, 2.09, -0.33], "O232": [0.32, 0.86, -1.92], "O105": [1.38, -0.04, 1.63], "O214": [-0.91, 1.89, 1.39], "O210": [-1.95, 1.45, -1.01], "Hf157": [1.8, -1.99, 1.14], "O193": [2.19, 1.78, -0.61], "O171": [-2.25, -0.87, -1.32], "O119": [0.86, -2.8, -0.56], "Hf132": [-1.15, -2.54, -1.36], "Hf135": [-1.67, -1.7, 2.34], "O207": [-0.4, -1.46, -3.0], "O198": [-2.97, -0.25, 1.44], "O229": [3.21, -0.95, -0.04], "Hf148": [0.41, 1.55, 2.95], "O199": [-1.09, 0.05, 3.25], "O178": [0.19, -2.66, 2.13], "O238": [-2.05, -2.92, 0.59], "Hf150": [2.17, 1.27, -2.65], "Hf133": [-3.75, 0.27, -0.44], "O172": [1.15, 3.68, 0.6], "O219": [-0.92, 3.75, -1.04], "O230": [3.2, -3.48, 0.45], "O181": [2.78, -2.51, 2.94], "Hf134": [2.48, -3.85, -1.47], "O218": [-2.57, -3.21, -2.71], "O95": [-0.81, -4.62, -1.56], "O221": [-0.97, -2.37, 4.3], "O118": [-3.33, -2.14, 3.27], "Hf164": [0.0, 5.24, -0.1], "Hf131": [-4.15, -2.07, -3.32], "Hf138": [1.52, 2.73, 5.96], "O215": [3.75, 0.9, 5.56], "O129": [-5.03, -4.16, -3.71], "In33": [0.33, -5.44, 7.14], "Hf147": [-4.62, 5.27, -5.63], "O80": [1.36, -3.87, 8.55], "O216": [4.15, 2.17, 8.47], "In37": [2.28, -1.64, 10.3], "In2": [4.16, 0.96, 11.35], "O79": [-5.4, 0.5, -13.06]}, "top, those over 0.1 Å from the start": {"H252": [0.0, 0.0, 0.0], "H251": [-0.41, -1.01, 0.51], "Hf162": [0.06, 1.98, -0.33], "O232": [0.28, 1.16, -2.16], "O105": [1.49, -0.1, 1.97], "Hf157": [1.64, -1.94, 1.12], "O171": [-2.39, -0.91, -1.47], "Hf135": [-1.6, -1.73, 2.25], "O207": [-0.33, -1.37, -2.95], "O229": [3.16, -0.93, 0.05], "O178": [0.17, -2.87, 2.15], "O230": [3.09, -3.47, 0.51], "O218": [-2.46, -3.17, -2.75], "Hf131": [-4.07, -1.99, -3.2], "Hf138": [1.65, 2.64, 5.95], "O215": [3.63, 0.96, 5.62], "O129": [-4.95, -3.96, -3.5], "In33": [-0.02, -5.54, 6.89], "Hf147": [-4.56, 5.18, -5.7], "O80": [1.53, -3.54, 8.9], "O216": [4.08, 1.96, 8.79], "In37": [2.22, -1.76, 10.25], "In2": [4.05, 1.02, 10.97], "O79": [-5.3, 0.45, -13.01]}, "end, those over 0.1 Å from the start": {"H252": [1.01, -0.49, -0.81], "H251": [-0.62, -0.89, 0.34], "Hf162": [0.04, 1.13, -0.21], "O232": [0.21, 1.11, -2.2], "O105": [1.21, 0.27, 1.47], "O214": [-0.93, 1.99, 1.37], "O210": [-1.99, 1.13, -1.02], "Hf157": [1.41, -1.69, 0.63], "O193": [2.07, 1.83, -0.6], "O171": [-2.61, -1.13, -1.57], "O119": [0.74, -2.95, -0.79], "Hf132": [-1.25, -2.63, -1.35], "Hf135": [-1.61, -1.63, 2.26], "O229": [3.19, -0.82, 0.07], "Hf148": [0.34, 1.7, 2.97], "O178": [0.35, -2.48, 2.15], "Hf133": [-3.86, 0.21, -0.46], "O172": [1.41, 3.92, 0.84], "O219": [-0.9, 3.43, -0.96], "O230": [2.96, -3.32, 0.52], "O181": [2.92, -2.54, 3.32], "Hf134": [2.46, -3.97, -1.46], "O218": [-2.44, -3.26, -2.9], "O95": [-1.01, -4.76, -1.45], "Hf164": [-0.05, 4.94, -0.14], "Hf131": [-4.08, -2.01, -3.14], "Hf138": [1.67, 2.67, 5.93], "O215": [3.67, 1.07, 5.66], "O129": [-4.95, -3.98, -3.46], "In33": [0.2, -5.47, 6.89], "Hf147": [-4.59, 5.1, -5.7], "O80": [1.54, -3.52, 8.88], "O216": [4.11, 1.99, 8.82], "In37": [2.24, -1.75, 10.24], "In2": [4.04, 1.04, 10.96], "O79": [-5.3, 0.43, -12.98]}}, "run_times": ["r²SCAN relaxation in our DFT code (250 atoms): 114 s on 16 vCPUs (AMD EPYC).", "r²SCAN single point with a search for lower states in our DFT code, 5 runs (249 to 251 atoms): 163 to 900 s each on 32 vCPUs (AMD EPYC, Intel Xeon).", "sketches of the reaction's routes from a model of springs: 3 s on 2 vCPUs (Intel Xeon).", "searches for saddles and their ends with a learned potential, and not DFT (251 atoms): 96 s on one shared H100.", "r²SCAN single point in our DFT code, 2 runs (251 atoms): 150 to 243 s each on 16 vCPUs (AMD EPYC).", "r²SCAN relaxation of a reaction's end in our DFT code, 5 runs (249 to 251 atoms): 136 to 572 s each on 16 vCPUs (AMD EPYC).", "r²SCAN elastic band in our DFT code (251 atoms): 1,289 s on 32 vCPUs (AMD EPYC).", "HSE06 single point with a search for lower states in our DFT code, 5 runs (249 to 251 atoms): 57 to 151 s each on one H200.", "HISS single point with a search for lower states in our DFT code, 5 runs (249 to 251 atoms): 74 to 185 s each on one H200.", "RPBE single point with a search for lower states in our DFT code, 5 runs (249 to 251 atoms): 87 to 751 s each on 32 vCPUs (AMD EPYC, Intel Xeon).", "r²SCAN+rVV10 single point with a search for lower states in our DFT code, 5 runs (249 to 251 atoms): 101 to 856 s each on 32 vCPUs (AMD EPYC, Intel Xeon).", "r²SCAN displacements of hydrogen in our DFT code, 3 runs (251 atoms): 392 to 930 s each on 16 vCPUs (AMD EPYC, Intel Xeon)."]}